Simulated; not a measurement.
{"formula": "KGaH2", "space_group": "Cmcm", "property": "Seebeck coefficient against doping and temperature", "of": {"carriers": "electrons"}, "method": {"name": "Boltzmann equation at a constant relaxation time, on HSE06's bands with spin–orbit coupling, as our own script fitted them to its levels and r²SCAN's", "program": "The DFT code and BoltzTraP2 26.3.1", "known_error": "In our only tests with gaps over 1 eV in r²SCAN, on three oxides and TiCoSb, whose gaps reach 2.2 eV, it fell short of all 14 measured coefficients, typically by a third."}, "notes": ["BoltzTraP2 interpolated the bands from 615 k-points that symmetry leaves distinct, and misses further points near the edges by about 1 meV.", "Each mass is that of one parabolic band with as many electrons and the same conductivity or Seebeck coefficient.", "The values without an axis are for grains of all orientations side by side.", "While one sign of carrier conducts, the coefficient depends on how the relaxation time changes with energy, and not on its length. The second set of values has scattering in proportion to the density of states, which in doped crystals missed measurements by more, nearly always falling short, and sometimes had the wrong sign.", "Doping only moves the Fermi level in the static crystal's bands, which is crude at 10²¹ per cm³. Phonon drag and polarons are left out, and whether the crystal can be so doped or so heated isn't calculated.", "The remaining notes are on the crystal's structure and ground state.", "The gap in r²SCAN is typically 20 to 30% too narrow, by our tests."], "caution": "Some of these results are doubtful; see the notes after them.", "values": {"net_doping_per_cm3": [1e+18, 1e+19, 1e+20, 1e+21], "seebeck_coefficient_microvolt_per_K": {"300 K": [-346, -163, -49, null], "600 K": [-441, -249, -101, null], "900 K": [-506, -312, -147, null]}, "seebeck_coefficient_with_scattering_by_density_of_states_microvolt_per_K": {"300 K": [-294, -120, -17, null], "600 K": [-382, -192, -39, null], "900 K": [-434, -239, -68, null]}, "seebeck_coefficient_by_axis_microvolt_per_K": {"a": {"300 K": [-346, -163, -51, null], "600 K": [-443, -252, -110, null], "900 K": [-517, -323, -166, null]}, "b": {"300 K": [-343, -159, -37, null], "600 K": [-428, -234, -70, null], "900 K": [-477, -281, -106, null]}, "c": {"300 K": [-346, -163, -50, null], "600 K": [-442, -251, -103, null], "900 K": [-508, -313, -149, null]}}, "conductivity_over_relaxation_time_1e18_per_ohm_m_s": {"300 K": [0.18, 1.7, 15, null], "600 K": [0.16, 1.6, 14, null], "900 K": [0.15, 1.5, 13, null]}, "conductivity_over_relaxation_time_by_axis_1e18_per_ohm_m_s": {"a": {"300 K": [0.029, 0.29, 2.5, null], "600 K": [0.028, 0.27, 2.5, null], "900 K": [0.026, 0.26, 2.4, null]}, "b": {"300 K": [0.048, 0.47, 3.5, null], "600 K": [0.043, 0.42, 3.1, null], "900 K": [0.036, 0.35, 2.6, null]}, "c": {"300 K": [0.45, 4.4, 39, null], "600 K": [0.42, 4.2, 38, null], "900 K": [0.39, 3.9, 35, null]}}, "fermi_level_above_the_conduction_band_bottom_eV": {"300 K": [-0.04, 0.04, 0.22, null], "600 K": [-0.13, 0.0, 0.2, null], "900 K": [-0.26, -0.07, 0.17, null]}, "conductivity_mass_in_electron_masses": {"300 K": [0.16, 0.16, 0.19, null], "600 K": [0.17, 0.17, 0.2, null], "900 K": [0.19, 0.19, 0.21, null]}, "seebeck_mass_in_electron_masses": {"300 K": [0.32, 0.32, 0.35, null], "600 K": [0.33, 0.34, 0.39, null], "900 K": [0.37, 0.37, 0.43, null]}, "highest_power_factor_over_relaxation_time_1e10_W_per_m_K2_s": {"300 K": 5.0, "600 K": 16, "900 K": 33}, "doping_at_that_power_factor_per_cm3": {"300 K": 3e+20, "600 K": 3e+20, "900 K": 3e+20}, "seebeck_coefficient_at_that_power_factor_microvolt_per_K": {"300 K": -39, "600 K": -70, "900 K": -94}, "with_a_coefficient_of_at_least_100_microvolt_per_K": {"highest_power_factor_over_relaxation_time_1e10_W_per_m_K2_s": {"300 K": 4.7, "600 K": 15, "900 K": 33}, "doping_at_that_power_factor_per_cm3": {"300 K": 2e+19, "600 K": 1e+20, "900 K": 3e+20}, "seebeck_coefficient_at_that_power_factor_microvolt_per_K": {"300 K": -130, "600 K": -101, "900 K": -101}}, "gap_of_these_bands_eV": 1.8}, "structure": {"cell": {"a": 5.39, "b": 11.803, "c": 4.522}, "sites": [["K", "4c", 0, 0.1478, 0.25], ["Ga", "4c", 0, 0.4511, 0.25], ["H", "8g", 0.2291, 0.3599, 0.25]], "relaxed_in": "r²SCAN", "starting_structure": "a calculated one from the Materials Cloud three-dimensional crystals database, as copied in the data set Massive Atomic Diversity"}, "ground_state": {"method": "r²SCAN", "program": "dft", "energy_above_hull_meV_per_atom": 0, "magnetic_order": "none"}, "notes_on_the_results": {"notes": ["The bands are r²SCAN's, corrected by a fit to HSE06's own levels at 64 k-points. Near the edges the fit misses a point that is left out of it by about 2 meV, on average.", "The bands have a gap of 1.80 eV, against a gap of 1.46 eV in r²SCAN with spin–orbit coupling.", "Within 0.3 eV of their bottom, the conduction bands have minima at the zone-boundary point k = (0, 1, 0) (one valley). Here k is in the reciprocal axes of the conventional cell. Valleys with a barrier of under 15 meV between them count as one.", "A null Seebeck coefficient at one doping is where the Fermi level would lie over 0.5 eV beyond the gap, which wasn't calculated.", "The highest power factor is sought among the dopings of 10¹⁷ to 10²¹ per cm³ that give the coefficient the carriers' own sign, and leave the Fermi level within 0.5 eV of the gap. At 300, 600 and 900 K its coefficient is under 100 μV/K in size, so the carriers' own conduction of heat would leave a poor thermoelectric."]}, "run_times": {"this_property": ["r²SCAN+SOC single point with band energies, 5 runs (8 atoms, 75 k-points): from 5 s (bands at 58 k-points) to 22 s (bands at 250 k-points) on 16 vCPUs, summing to 65 s.", "Gaussian-process model of a hybrid's correction to the bands, 3 runs: 2 s each on 4 vCPUs (AMD EPYC), summing to 6 s.", "HSE06+SOC single point with band energies, 2 runs (8 atoms, 48 k-points, light settings): 27 s (bands at 20 k-points) and 31 s (bands at 28 k-points) on 16 vCPUs (AMD EPYC).", "BoltzTraP2, band interpolation and Boltzmann transport (8 atoms, 4 bands, 615 irreducible k-points): 27 s on 4 vCPUs (AMD EPYC).", "BoltzTraP2, band interpolation and search for valleys (8 atoms, 4 bands, 615 irreducible k-points): 26 s on 4 vCPUs (AMD EPYC).", "Together these used 37 vCPU-minutes."]}}